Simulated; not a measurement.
{"formula": "Hf2Al", "space_group": "P6_3/mmc", "property": "electric field gradients and quadrupole couplings", "method": {"name": "r²SCAN", "program": "dft", "known_error": "In our tests on 74 crystals, 83 quadrupole couplings of various elements lay typically 10% from the measured ones, and within 25% four times in five, though small ones can be far off."}, "notes": ["The gradients are for atoms at rest. Vzz is the tensor's principal value of largest size. A coupling is the size of eQVzz/h, for the isotope's tabulated quadrupole moment Q (Stone, IAEA, INDC(NDS)-0833, 2021). A site's number counts its element's sites in the structure's order.", "Spin–orbit coupling is left out, which can move the gradients at and beside Hf. In our tests it moved some heavy elements' by next to nothing, and Bi's in Bi₂Se₃ by over half."], "caution": "Some of these results are doubtful; see the notes after them.", "values": {"sites": {"Hf1": {"Vzz_1e21_V_per_m2": 0.07, "asymmetry": 0.0, "isotope": "177Hf", "quadrupole_coupling_size_MHz": 5.3, "highest_NQR_line_MHz": 1.14}, "Hf2": {"Vzz_1e21_V_per_m2": 14.2, "asymmetry": 0.0, "isotope": "177Hf", "quadrupole_coupling_size_MHz": 1157, "highest_NQR_line_MHz": 248}, "Al": {"Vzz_1e21_V_per_m2": 0.7, "asymmetry": 0.0, "Vzz_axis": "along c (towards a neighbouring Hf)", "isotope": "27Al", "quadrupole_coupling_size_MHz": 2.46, "highest_NQR_line_MHz": 0.739}}}, "structure": {"cell": {"a": 4.818, "c": 5.888}, "sites": [["Hf", "2a", 0, 0, 0], ["Hf", "2c", "1/3", "2/3", 0.25], ["Al", "2d", "1/3", "2/3", 0.75]], "relaxed_in": "r²SCAN", "starting_structure": "a calculated one from the Alexandria database"}, "ground_state": {"method": "r²SCAN", "program": "dft", "energy_above_hull_meV_per_atom": 37, "magnetic_order": "none"}, "notes_on_the_results": {"notes": ["By Löwdin's projections, Al's p orbital along the axis of Vzz holds 0.81 electrons, and the two across it 0.86 each on average. These counts move charge from anions to cations, so they compare only between sites with like neighbours, and to about 0.03 electron. In our tests an imbalance of under 0.2 electron followed the gradient poorly.", "At Hf1 and Hf2, a coarser mesh of k-points may change the gradient by up to a quarter, or by 0.04 × 10²¹ V/m² where it is small."]}, "run_times": {"this_property": ["r²SCAN single point with electric field gradients, 2 runs (6 atoms): 26 s (1,859 k-points) and 47 s (4,046 k-points) on 4 vCPUs (Intel Xeon).", "r²SCAN single point (6 atoms, 900 k-points): 28 s on 4 vCPUs (Intel Xeon).", "Together these used 6.7 vCPU-minutes."]}}